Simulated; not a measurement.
{"formula": "FeAuSn2", "space_group": "P-3m1", "property": "altermagnetism and spin splitting", "method": {"name": "r²SCAN", "program": "dft", "known_error": "Its classing of a given order agreed with a second analysis for all 137 antiferromagnets in our tests, so it is as sure as the calculated order and structure."}, "notes": ["The values leave out spin–orbit coupling.", "The remaining notes are on the crystal's structure and ground state.", "r²SCAN puts the magnetic metals Cr, Fe and Co too low in energy beside many of their compounds, so one that has been made can seem unstable, most of all where that element is among its competing phases. r²SCAN puts grey tin, the reference for Sn, about 0.1 eV per atom too far below white tin, the metal (against the real difference in Mehl et al., arXiv:2010.07168). So a metal's formation energy can be about 0.1 eV too high for each Sn atom, as our fit to measured intermetallics also finds, with a wide scatter. That changes its energy above the hull only where elemental Sn is a competing phase.", "A non-collinear magnetic order, of which none was calculated, may be lower.", "r²SCAN can give a metal moments that are too large, or that the real one lacks, and can choose the wrong order."], "caution": "The crystal's structure or ground state is in some doubt; see the notes after the results.", "values": {"is_altermagnet": false, "largest_spin_moment_within_a_sphere_μB": 2.64}, "structure": {"cell": {"a": 4.253, "c": 5.281}, "sites": [["Fe", "1a", 0, 0, 0], ["Au", "1b", 0, 0, 0.5], ["Sn", "2d", "1/3", "2/3", 0.2222]], "relaxed_in": "r²SCAN", "starting_structure": "a guess, made by putting other elements into another crystal's structure, and relaxing or resizing it with learned potentials"}, "ground_state": {"method": "r²SCAN", "program": "dft", "energy_above_hull_meV_per_atom": 94, "magnetic_order": "antiferromagnetic"}, "notes_on_the_results": {"notes": ["In the calculated order, spins are opposed in 2/3 of the Fe–Fe pairs at 4.25 Å and in none at 5.28 Å. The real crystal's pattern can be another.", "It isn't an altermagnet, since a translation takes one spin's atoms to the other's, which makes the two spins' bands the same at every k-point. None of the orders that were searched is one.", "The remaining notes are on the crystal's structure and ground state.", "In its magnetic order, a distortion strains the crystal by up to 0.9% and shifts atoms by up to 0.02 Å, which is averaged out in the structure that is given."]}}